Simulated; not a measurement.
{"formula": "TaNiCu", "space_group": "P-6m2", "property": "Bader charges", "method": {"name": "r²SCAN, with Bader's analysis of the density", "program": "our DFT code", "known_error": "In our tests on over 100 crystals, our DFT code's and VASP's mean charges of an element differed by 0.01 e in the median, and by about 0.3 e at most, in perchlorates, where our DFT code's match a calculation with all the electrons."}, "notes": ["A Bader charge is not an oxidation state: in a salt it's usually smaller, and in an alloy it also counts how the atoms share the space.", "Our own script averages the atoms' charges, and gives any maximum of the density on a bond between two like atoms of a non-metal or metalloid to those atoms.", "Electrons between the atoms, as in an electride, count as an atom's unless the density has a maximum there.", "The values leave out spin–orbit coupling."], "values": {"mean_charges_e": {"Ta": 1.03, "Ni": -0.6, "Cu": -0.43}, "mean_basin_volumes_Å3": {"Ta": 13.9, "Ni": 13.0, "Cu": 12.5}}, "structure": {"cell": {"a": 4.157, "c": 2.628}, "sites": [["Ta", "1a", 0, 0, 0], ["Ni", "1d", "1/3", "2/3", 0.5], ["Cu", "1f", "2/3", "1/3", 0.5]], "relaxed_in": "r²SCAN", "starting_structure": "a calculated one from the Alexandria database"}, "ground_state": {"method": "r²SCAN", "program": "our DFT code", "energy_above_hull_meV_per_atom": 95, "magnetic_order": "none"}, "run_times": {"this_property": ["Our DFT code, r²SCAN single point with Bader charges (3 atoms, 6,400 k-points): 11 s on 4 vCPUs (AMD EPYC)."]}}